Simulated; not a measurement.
{"formula": "NbV5Ru6", "space_group": "Cmmm", "property": "orbital make-up of the electronic states", "method": {"name": "r²SCAN, with Löwdin's projections of the states", "program": "our DFT code", "known_error": "In our tests on 61 crystals, our DFT code and VASP agreed within 0.05 eV on a centre and 1 point on a share nine times in ten, but another choice of orbitals often changes a share by 10 to 60% of itself, and typically moves a centre by 0.1 eV, or by 0.3 for an early metal's d and 0.7 for a metal's p."}, "notes": ["Our DFT code projects the states on free atoms' orbitals, made orthogonal by Löwdin's method, and our own script averages over energy, so counts and shares are approximate.", "A shell's centre is the mean energy of the middle 80% of its filled states, over all its element's atoms, and its marks are the means around their 10% and 90% points. Its count includes its share of the bonds, so a formally empty shell has one too.", "Energies are from the Fermi level, and states are counted down to −12 eV, or −17 for Nb 4d and V 3d. A shell may have gaps between its marks, so its centre is a mean and needn't be a level. Weight in a distant band can pull a mark far out, and the centre too.", "Densities of states are of both spins, and are converged to about 5%, except beside narrow peaks and in dips. Those at the Fermi level are averaged over about 0.1 eV, so beside a steep edge they take in its tail.", "The rest of the states lies in shells that aren't named, such as most elements' outer s, or in no orbital, as between the atoms. Most metals' empty p shells aren't projected on, so their neighbours' counts and shares take in part of that weight.", "The remaining notes are on the crystal's structure and ground state.", "r²SCAN can give a metal moments that are too large, or that the real one lacks, and can choose the wrong order."], "structure": {"cell": {"a": 4.27, "b": 12.798, "c": 6.104}, "sites": [["Nb", "2a", 0, 0, 0], ["V", "2d", 0, 0, 0.5], ["V", "4i", 0, 0.328, 0], ["V", "4j", 0, 0.3332, 0.5], ["Ru", "4l", 0, 0.5, 0.2617], ["Ru", "8n", 0, 0.1674, 0.2611]], "relaxed_in": "r²SCAN", "starting_structure": "a calculated one from the Alexandria database"}, "values": {"filled_shells": {"Nb 4d": {"electrons_per_atom": 4.1, "centre_eV": -3.53, "lower_mark_eV": -5.4, "upper_mark_eV": -0.9}, "V 3d": {"electrons_per_atom": 3.7, "centre_eV": -2.63, "lower_mark_eV": -4.9, "upper_mark_eV": -0.3}, "Ru 4d": {"electrons_per_atom": 7.3, "centre_eV": -3.5, "lower_mark_eV": -5.2, "upper_mark_eV": -1.6}}, "states_at_the_fermi_level_per_eV_per_atom": 1.0, "mean_states_per_eV_per_atom_in_ranges_from_the_fermi_level": {"−1.5 to 0 eV": 0.56, "−0.3 to 0 eV": 0.86, "0 to 0.3 eV": 1.06, "0 to 1.5 eV": 1.71}, "shares_at_the_fermi_level_percent": {"V 3d": 59, "Ru 4d": 31, "Nb 4d": 6, "the rest": 5}, "states_at_the_fermi_level_per_eV_per_atom_of_its_element": {"Nb 4d": 0.67, "V 3d": 1.43, "Ru 4d": 0.61}}, "ground_state": {"method": "r²SCAN", "program": "our DFT code", "energy_above_hull_meV_per_atom": 51, "magnetic_order": "ferromagnetic"}, "notes_on_the_results": {"notes": ["Within 1.5 eV of the Fermi level the density of states, per eV and atom and averaged over about 0.1 eV, is highest (2.26) at +0.80 eV. Within 1.5 eV of the Fermi level it is lowest (0.29) at −0.90 eV."]}, "run_times": {"this_property": ["Our DFT code, r²SCAN single point with density of states (12 atoms, 486 k-points, 2,816-point k-mesh for the density of states, spin-polarised): 1.7 min on 16 vCPUs (Intel Xeon)."]}}